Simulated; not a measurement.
{"formula": "Rb2CrBr2Cl2", "space_group": "Cmce", "property": "relaxed structure and formation energy", "method": {"name": "r²SCAN+U+rVV10 (U = 1 eV on Cr)", "program": "dft", "known_error": "On oxides and halides with a U in our tests, it missed measured formation enthalpies by 0.03 eV per atom and volumes by 2% on average. Its competing phases and elements may have used any of our builds. Put on one zero, their energies agreed within 0.13 meV per atom in nine of ten, but about one magnetic run in fifty ended in another state."}, "notes": ["A learned potential took the relaxation's first steps, and DFT finished it. No distortion of lower symmetry was looked for, except any that an order of spins or orbitals brings, so the crystal may be unstable against one.", "The hull is built from a list of measured and predicted phases of these elements, in the same method. Most of those were relaxed by a learned potential and then loosely by DFT, which in a few left the potential's cell as it was.", "The energies of the metals with a U, and of O₂, F₂ and Cl₂, each have a shift that is fitted to measured formation enthalpies.", "The formation energy is relative to bcc Rb, Cr's fitted energy, solid Br₂ and Cl₂'s fitted energy.", "The relaxed crystal is itself among the listed phases, one from the Materials Project.", "In our tests on five chlorides and bromides, the gap in r²SCAN with a U was up to 1.5 eV too narrow.", "r²SCAN+U+rVV10 can choose the wrong magnetic order, or give one to a crystal that really has none."], "caution": "Some of these results are doubtful; see the notes after them.", "structure": {"cell": {"a": 16.485, "b": 7.174, "c": 7.173}, "sites": [["Rb", "8d", 0.3647, 0, 0], ["Cr", "4a", 0, 0, 0], ["Br", "8d", 0.1582, 0, 0], ["Cl", "8f", 0, 0.2352, 0.2352]], "relaxed_in": "r²SCAN+U+rVV10 (U = 1 eV on Cr)", "before_relaxation": {"source": "a calculated one from the Materials Project", "space_group": "Cmce", "cell": {"a": 17.101, "b": 7.259, "c": 7.247}, "sites": [["Rb", "8d", 0.3648, 0, 0], ["Cr", "4a", 0, 0, 0], ["Br", "8d", 0.1531, 0, 0], ["Cl", "8f", 0, 0.2395, 0.2403]]}}, "values": {"formation_energy_eV_per_atom": -1.765, "energy_above_hull_meV_per_atom": 0, "band_gap_eV": 1.27, "gap_is_direct": false, "least_direct_gap_eV": 1.29, "density_g_per_cm3": 3.55, "volume_Å3_per_atom": 30.3, "magnetic_order": "ferromagnetic", "kind_of_order_is_decided_in_this_method": false, "net_moment_μB_per_formula_unit": 4.0, "dimensions_of_bonding": 3, "is_polar": false, "nearest_neighbours_Å": {"Cr–Cl": 2.39, "Cr–Br": 2.61, "Rb–Cl": 3.38}, "neighbours": {"Rb": "4 Cl at 3.38 Å and 5 Br (1 at 3.40 and 4 at 3.61 Å)", "Cr": "4 Cl (2 at 2.39 and 2 at 2.69 Å) and 2 Br at 2.61 Å [CrCl₄Br₂ octahedron, uneven bonds]", "Br": "1 Cr at 2.61 Å and 5 Rb (1 at 3.40 and 4 at 3.61 Å)", "Cl": "2 Cr at 2.39 and 2.69 Å (180° apart) and 4 Rb at 3.38 Å"}, "lowest_mixture_of_other_formulas": [{"formula": "Rb2CrBrCl3", "space_group": "Aea2", "share_of_atoms": 0.667, "formation_energy_eV_per_atom": -1.834, "structure_is_from": "the Materials Project"}, {"formula": "Rb2CrBr4", "space_group": "Cmce", "share_of_atoms": 0.333, "formation_energy_eV_per_atom": -1.573, "structure_is_by_analogy": true}], "energy_above_that_mixture_meV_per_atom": -18}, "notes_on_the_results": {"notes": ["Through its 2 Br and 4 Cl, Cr shares corners with 4 Cr (Cr–Cl–Cr 180°). That count leaves out Rb.", "An estimate puts this formula's other structure higher. It rests on a stored DFT result in the DFT code's r²SCAN+U, shifted by a fit to the scale of the DFT code's r²SCAN+U+rVV10. Only the shift depends on a structure that a learned potential relaxed. The nearest is in space group I4/mmm, and is estimated to lie about 20 meV per atom higher.", "The magnetic order is undecided, since the lowest states are too close to rank with confidence.", "The gap depends on the order: in r²SCAN+U+rVV10 and on the same k-points, another state, with opposed spins and no net moment, has a gap that is 0.07 eV wider.", "Occupations of the d shells' natural orbitals, out of 1 for each spin, with U = 1 eV on Cr: Cr, majority 0.99 × 3, 0.94, 0.35 and minority 0.16, 0.09, 0.05, 0.04 × 2.", "The electrons with a U may settle in several states, and this is the lowest that a search found in this cell.", "The band gap is indirect, from a point near k = (1, 0.33, 0) to a point near k = (0, 0.58, 0). At their nearest, the two edges' k-points lie 0.07 Å⁻¹ apart. Both edges of the gap belong to the majority spin. The least direct gap within one spin lies at a point near k = (1, 0.33, 0). Here k is in the reciprocal axes of the conventional cell."]}, "run_times": {"relaxation_and_ground_state": ["r²SCAN+U+rVV10 single point, 6 runs (14 atoms, spin-polarised): from 17 s (16 k-points, light settings) to 35 s (24 k-points) on 4 vCPUs (Intel Xeon), summing to 2.5 min.", "r²SCAN+U+rVV10 single point, 13 runs (spin-polarised): from 6 s (28 atoms, 18 k-points, light settings) to 34 s (28 atoms, 16 k-points, light settings) on 16 vCPUs, summing to 3.4 min.", "r²SCAN+U+rVV10 search for the lowest filling of the orbitals, 2 runs (14 atoms, 6 k-points, spin-polarised, light settings): 24 to 32 s each on 4 vCPUs (Intel Xeon).", "r²SCAN+U+rVV10 relaxation (14 atoms, 24 k-points, spin-polarised, 6 steps): 8 s on 16 vCPUs (AMD EPYC).", "r²SCAN+U+rVV10 single point with band energies, 2 runs (14 atoms, 120 k-points, spin-polarised): 12 s (bands at 34 k-points) and 25 s (bands at 33 k-points) on 16 vCPUs.", "Together these used 80 vCPU-minutes."]}}